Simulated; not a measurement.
{"material": "amorphous SiO₂/largely crystalline HfO₂ with an oxide layer of 75% Ba and 25% W", "family": "dipole layers between amorphous silica and largely crystalline hafnia", "design": {"dopant": "W", "codopant": "Ba", "share": 75}, "added_cations_1e14_per_cm2": {"Ba": 5.44, "W": 1.81}, "method": "Learned potentials made this structure. NEP89 quenched the two films, and PET-MAD relaxed them, and then, with every mass set to 25 u, melted the middle of the stack at 5000 K, held it at 3200 K for 4.5 ps, cooled it to 1400 K in 9 ps and then to 100 K, and relaxed it. r²SCAN at 500 eV (PAW, Γ point, dipole correction) then relaxed it for up to 12 steps, towards 0.12 eV/Å. Atoms tagged 0 stayed where the potentials put them, and those tagged 2 moved as one body. The undoped stacks' and crystalline oxides' values were calculated beforehand in the DFT code, with the same PAW files. A threshold shift is the vacuum step of a blank, which is the same stack with a layer of HfO₂, less this stack's.", "check_against_measurements": "This method missed its check: for six elements, differences between mean shifts were 0.32 V off, where 0.25 was allowed and predicting no change gives 0.44. That supports a large change's direction, and not its size. The other quantities are unchecked. No measured shift was compared for Ba. No measured shift was compared for W.", "limits": "There is no silicon channel, gate metal or fixed charge, and the layer was put at the interface by hand. The potentials have no explicit long-range electrostatics. PET-MAD's energies favour large dipoles more than r²SCAN's do, so it probably exaggerates differences between layers. The slab's free faces can set its gap. The melt's height is fixed by an assumed volume for each oxide, which the added thickness mostly repeats.", "note": "This is one small glass. Its step scatters from glass to glass by 0.6 to 1.2 V, depending on the layer, so only the mean of many is a prediction. A state's shares are as the DFT code divides it among the atoms, and another division would give other shares.", "zero_of_the_shifts": "The blank only adds HfO₂ to HfO₂, which should shift nothing, yet its vacuum step lies 0.26 ± 0.05 V from that of the stack with no layer, for an unknown cause. So the zero of these shifts is unsure by about that much, and those from the blank were mostly more negative than the measured ones.", "threshold_shift_of_all_cells_V": {"mean": -1.109, "standard_error": 0.077, "cells": 126, "mean_from_the_stack_with_no_layer": -0.844}, "r2SCAN": {"vacuum_step_hafnia_less_silica_eV": -0.564, "slab_gap_eV": 3.484, "highest_filled_state_shares": {"Si": 0.0, "O": 0.96, "Hf": 0.03, "Ba": 0.01, "W": 0.0}, "lowest_empty_state_shares": {"Si": 0.0, "O": 0.4, "Hf": 0.05, "Ba": 0.02, "W": 0.53}, "threshold_shift_V": -1.289, "largest_force_left_eV_per_angstrom": 0.107, "dopants": {"Ba": {"effective_coordination_number": 5.76, "oxygen_bond_angstrom": 2.685, "share_of_its_oxygens_on_Si": 0.36, "share_of_its_oxygens_on_Hf": 0.61}, "W": {"effective_coordination_number": 4.15, "oxygen_bond_angstrom": 1.817, "share_of_its_oxygens_on_Si": 0.11, "share_of_its_oxygens_on_Hf": 0.44}}, "Si_O_Si_bridges": 44, "oxygens_on_one_Si": 8, "O_O_bonds": 0}, "structure_from_the_learned_potentials": {"cell_angstrom": [10.5, 10.5, 30.0], "elements": "Si Si Si O O O O O Si O O O O O O O O O Si O Si O O O Si O O O O O Si O Si O O Si Si O Si Si Si O O O Si O O O Si O O Si O Si Si O O O O O O O O Si O O O Si Si O Si Si Hf O O Hf Hf O Hf O O O O O O Hf O Hf O Hf Hf O O Hf Hf O O O O Hf O O Hf O O O O Hf Hf Hf O Hf O O O O O Hf O O O O O Hf O Hf Hf O Hf O O O Hf O Hf O O O O O Hf O O O O O O O Ba O O W Ba O O O Ba O Ba Ba O W Ba O", "tags": "10100011001001011011010010101011010110001111011001101101000110010101100012212221222112122222121212221112112111221111212111212122111122222121112111111111111111111111", "positions_angstrom": [[4.347, 10.199, 12.979], [5.356, 6.507, 5.885], [5.522, 1.626, 9.233], [4.18, 5.397, 5.724], [1.628, 4.806, 5.652], [1.114, 8.47, 7.819], [4.919, 2.668, 10.298], [4.981, 4.309, 12.476], [8.049, 5.33, 6.097], [6.78, 2.412, 8.55], [2.751, 3.028, 11.746], [6.089, 2.103, 6.033], [2.906, 4.525, 7.948], [2.042, 1.266, 9.909], [0.042, 10.028, 6.02], [3.783, 0.644, 11.795], [7.744, 8.744, 13.998], [6.75, 5.894, 5.292], [2.819, 5.593, 9.169], [5.286, 9.18, 12.105], [1.043, 8.726, 6.227], [5.545, 8.109, 9.763], [2.514, 9.02, 5.668], [9.442, 9.755, 8.353], [0.559, 1.781, 9.486], [4.476, 9.098, 7.571], [6.125, 6.632, 14.121], [7.927, 3.803, 6.605], [7.92, 7.098, 16.092], [8.487, 1.21, 6.802], [0.19, 4.766, 10.497], [1.244, 0.696, 12.289], [0.017, 8.71, 8.977], [10.472, 4.962, 12.086], [3.513, 2.834, 6.011], [2.461, 1.455, 11.47], [0.093, 10.4, 11.422], [0.571, 7.324, 5.566], [4.574, 1.642, 6.384], [4.758, 7.742, 8.405], [4.166, 3.753, 11.255], [9.951, 1.033, 10.444], [3.31, 9.334, 13.767], [7.584, 1.978, 12.89], [0.358, 5.767, 6.005], [0.536, 3.313, 9.925], [0.627, 9.241, 10.392], [5.62, 6.753, 7.468], [9.351, 6.058, 8.531], [1.388, 5.737, 9.952], [9.221, 5.034, 9.776], [4.083, 9.208, 5.99], [3.813, 5.082, 10.34], [10.327, 6.222, 13.203], [9.804, 0.37, 7.224], [9.632, 7.428, 9.303], [4.896, 7.964, 5.266], [0.142, 5.61, 7.626], [4.504, 1.344, 7.989], [5.997, 0.233, 9.955], [1.137, 7.062, 13.421], [0.369, 1.413, 7.929], [4.37, 0.25, 5.566], [6.879, 7.706, 15.009], [9.456, 5.36, 5.27], [9.103, 7.109, 12.451], [3.315, 7.041, 8.571], [8.478, 8.606, 12.563], [6.118, 9.303, 10.717], [8.207, 6.273, 7.417], [3.06, 4.377, 6.325], [7.349, 2.369, 7.014], [4.187, 8.706, 16.888], [9.96, 5.164, 24.678], [6.463, 7.971, 24.733], [8.027, 8.972, 20.828], [1.213, 9.122, 24.302], [9.962, 10.414, 24.679], [8.211, 3.872, 24.307], [4.569, 2.171, 19.151], [1.212, 7.653, 22.912], [1.21, 5.128, 22.72], [2.96, 5.165, 24.674], [5.916, 8.707, 15.904], [9.935, 1.219, 21.172], [2.962, 1.289, 23.204], [10.043, 6.273, 21.097], [8.214, 9.122, 24.307], [6.459, 2.722, 24.734], [6.461, 1.286, 23.209], [1.211, 3.873, 24.302], [8.209, 2.401, 22.92], [7.039, 3.734, 20.267], [2.962, 6.539, 23.204], [8.27, 5.414, 20.291], [4.72, 10.378, 22.721], [2.796, 3.646, 20.812], [2.963, 7.975, 24.729], [4.717, 5.129, 22.722], [4.712, 3.872, 24.304], [8.439, 5.294, 18.289], [3.075, 6.65, 21.143], [0.193, 7.584, 19.462], [8.212, 7.652, 22.918], [4.471, 10.277, 18.487], [3.044, 7.495, 15.937], [8.211, 5.125, 22.724], [4.769, 6.99, 20.259], [0.143, 2.232, 17.522], [1.078, 0.034, 20.514], [4.714, 7.653, 22.916], [9.959, 1.286, 23.206], [4.83, 5.057, 19.453], [7.882, 0.035, 19.7], [8.726, 2.188, 18.306], [10.053, 9.073, 20.861], [8.211, 10.376, 22.724], [8.342, 2.046, 20.248], [6.461, 5.163, 24.681], [0.14, 4.205, 16.868], [5.062, 1.862, 16.448], [6.584, 3.472, 14.923], [1.21, 10.378, 22.72], [9.504, 5.877, 16.65], [9.965, 7.974, 24.73], [4.869, 0.177, 20.459], [4.715, 9.122, 24.304], [1.209, 2.401, 22.913], [1.026, 4.582, 20.755], [3.054, 10.478, 16.521], [6.265, 1.482, 21.111], [6.623, 6.454, 21.087], [6.463, 6.536, 23.208], [4.712, 2.403, 22.914], [9.961, 6.537, 23.205], [6.462, 10.412, 24.683], [2.963, 10.415, 24.672], [8.517, 7.622, 19.468], [2.96, 2.725, 24.728], [5.775, 8.898, 20.599], [4.752, 3.556, 20.675], [10.478, 7.427, 17.384], [9.962, 2.724, 24.731], [9.703, 3.774, 20.459], [3.014, 0.678, 21.063], [10.433, 0.724, 16.383], [5.211, 0.704, 13.929], [1.205, 5.8, 19.246], [3.709, 6.766, 13.241], [1.582, 8.982, 19.349], [1.015, 1.377, 19.073], [6.678, 1.776, 14.361], [1.11, 9.324, 14.988], [7.619, 8.926, 11.216], [7.679, 0.958, 15.52], [9.668, 5.619, 14.551], [7.419, 4.773, 12.782], [2.474, 2.596, 17.241], [8.403, 9.758, 17.252], [6.606, 3.74, 17.537], [9.682, 9.722, 12.572], [3.765, 1.368, 17.498], [2.69, 5.384, 17.344], [4.378, 7.459, 18.389]]}, "structure_after_r2SCAN": {"cell_angstrom": [10.5, 10.5, 30.0], "elements": "Si Si Si O O O O O Si O O O O O O O O O Si O Si O O O Si O O O O O Si O Si O O Si Si O Si Si Si O O O Si O O O Si O O Si O Si Si O O O O O O O O Si O O O Si Si O Si Si Hf O O Hf Hf O Hf O O O O O O Hf O Hf O Hf Hf O O Hf Hf O O O O Hf O O Hf O O O O Hf Hf Hf O Hf O O O O O Hf O O O O O Hf O Hf Hf O Hf O O O Hf O Hf O O O O O Hf O O O O O O O Ba O O W Ba O O O Ba O Ba Ba O W Ba O", "tags": "10100011001001011011010010101011010110001111011001101101000110010101100012212221222112122222121212221112112111221111212111212122111122222121112111111111111111111111", "positions_angstrom": [[4.37, 10.083, 12.873], [5.356, 6.507, 5.885], [5.552, 1.579, 9.226], [4.18, 5.397, 5.724], [1.628, 4.806, 5.652], [1.114, 8.47, 7.819], [4.957, 2.614, 10.293], [5.05, 4.284, 12.421], [8.049, 5.33, 6.097], [6.78, 2.412, 8.55], [2.823, 2.965, 11.742], [6.089, 2.103, 6.033], [2.906, 4.525, 7.948], [2.101, 1.252, 9.864], [0.042, 10.028, 6.02], [3.869, 0.56, 11.683], [7.851, 8.679, 13.932], [6.75, 5.894, 5.292], [2.831, 5.587, 9.169], [5.438, 9.146, 12.076], [1.043, 8.726, 6.227], [5.597, 8.086, 9.734], [2.514, 9.02, 5.668], [9.442, 9.755, 8.353], [0.612, 1.764, 9.476], [4.476, 9.098, 7.571], [6.373, 6.475, 14.114], [7.927, 3.803, 6.605], [8.304, 7.046, 15.982], [8.487, 1.21, 6.802], [0.216, 4.73, 10.437], [1.344, 0.663, 12.255], [0.017, 8.71, 8.977], [10.506, 4.818, 12.023], [3.513, 2.834, 6.011], [2.548, 1.399, 11.422], [0.174, 10.382, 11.422], [0.571, 7.324, 5.566], [4.574, 1.642, 6.384], [4.758, 7.742, 8.405], [4.209, 3.716, 11.227], [10.023, 1.035, 10.466], [3.285, 9.159, 13.507], [7.512, 1.799, 13.029], [0.358, 5.767, 6.005], [0.592, 3.313, 9.822], [0.68, 9.236, 10.361], [5.62, 6.753, 7.468], [9.351, 6.058, 8.531], [1.396, 5.742, 9.933], [9.232, 5.01, 9.75], [4.083, 9.208, 5.99], [3.826, 5.039, 10.315], [10.404, 6.024, 13.183], [9.804, 0.37, 7.224], [9.635, 7.425, 9.304], [4.896, 7.964, 5.266], [0.142, 5.61, 7.626], [4.504, 1.344, 7.989], [6.099, 0.188, 9.906], [1.26, 6.752, 13.494], [0.369, 1.413, 7.929], [4.37, 0.25, 5.566], [7.137, 7.566, 14.978], [9.456, 5.36, 5.27], [9.256, 7.028, 12.451], [3.315, 7.041, 8.571], [8.602, 8.518, 12.515], [6.24, 9.256, 10.679], [8.207, 6.273, 7.417], [3.06, 4.377, 6.325], [7.349, 2.369, 7.014], [4.467, 8.435, 16.913], [10.467, 4.681, 24.528], [6.97, 7.488, 24.583], [8.518, 8.505, 20.678], [1.72, 8.639, 24.152], [10.469, 9.931, 24.529], [8.718, 3.388, 24.157], [4.928, 1.768, 19.128], [1.719, 7.169, 22.762], [1.717, 4.645, 22.57], [3.468, 4.681, 24.524], [6.178, 8.526, 15.913], [10.505, 0.797, 20.98], [3.469, 0.806, 23.054], [10.54, 5.828, 20.94], [8.721, 8.638, 24.157], [6.966, 2.238, 24.584], [6.968, 0.802, 23.059], [1.718, 3.389, 24.152], [8.716, 1.918, 22.77], [7.522, 3.283, 20.196], [3.47, 6.055, 23.054], [8.722, 4.974, 20.13], [5.227, 9.894, 22.571], [3.251, 3.218, 20.748], [3.47, 7.491, 24.579], [5.224, 4.646, 22.572], [5.219, 3.389, 24.154], [8.668, 4.892, 18.11], [3.563, 6.196, 20.995], [0.673, 7.145, 19.297], [8.719, 7.168, 22.768], [4.762, 9.908, 18.447], [3.357, 7.318, 15.794], [8.718, 4.642, 22.574], [5.238, 6.546, 20.089], [0.57, 1.966, 17.397], [1.606, -0.42, 20.334], [5.221, 7.17, 22.766], [10.466, 0.803, 23.056], [5.317, 4.625, 19.349], [8.384, -0.407, 19.582], [9.214, 1.747, 18.261], [10.55, 8.644, 20.683], [8.718, 9.893, 22.574], [8.828, 1.6, 20.189], [6.968, 4.679, 24.531], [0.362, 3.883, 16.68], [5.102, 1.52, 16.468], [6.35, 3.328, 14.929], [1.717, 9.894, 22.57], [9.722, 5.563, 16.528], [10.472, 7.491, 24.58], [5.354, -0.264, 20.345], [5.222, 8.639, 24.154], [1.716, 1.918, 22.762], [1.51, 4.183, 20.589], [3.218, 10.158, 16.568], [6.79, 0.996, 20.979], [7.111, 6.016, 20.943], [6.97, 6.053, 23.058], [5.219, 1.92, 22.764], [10.468, 6.054, 23.055], [6.969, 9.929, 24.532], [3.47, 9.932, 24.522], [9.006, 7.151, 19.335], [3.467, 2.241, 24.578], [6.27, 8.453, 20.406], [5.193, 3.17, 20.616], [10.896, 6.965, 17.239], [10.469, 2.241, 24.581], [10.207, 3.351, 20.245], [3.491, 0.206, 20.951], [10.736, 0.565, 16.192], [5.124, 0.541, 13.953], [1.712, 5.382, 19.072], [3.908, 6.658, 13.229], [2.074, 8.536, 19.145], [1.772, 0.86, 18.764], [6.558, 1.62, 14.475], [1.334, 8.98, 15.034], [7.741, 8.831, 11.152], [7.63, 0.978, 15.711], [9.68, 5.302, 14.434], [7.516, 4.539, 12.806], [2.734, 2.456, 17.153], [8.704, 9.599, 17.094], [6.948, 3.126, 17.546], [9.772, 9.664, 12.54], [3.827, 1.055, 17.584], [3.021, 5.11, 17.013], [4.749, 7.028, 18.244]]}, "run_times": ["melt and quench of 2 cells with the learned potential PET-MAD, 64 runs (164 atoms): 1,806 to 5,911 s each on 4 vCPUs (AMD EPYC, Intel Xeon).", "r²SCAN relaxation, 127 runs (164 atoms): 127 to 850 s each on 16 vCPUs (AMD EPYC, Intel Xeon).", "HSE06 single point, 4 runs (164 atoms): 457 to 719 s each on 16 vCPUs (AMD EPYC)."]}